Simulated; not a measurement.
{"film": "amorphous In–Ga–Zn oxide (In:Ga:Zn = 3:2:1)", "defect": "one added H", "method": "Plane-wave PAW DFT in VASP 6.6.1, with the potentials In_d, Ga_d_GW, Zn, O and H, at 450 eV, in a periodic amorphous cell of about 72 metal atoms, made self-consistent at the one k-point (¼, ¼, ¼). Each run begins with a rough one in PBEsol, which in a charged cell gives a BRMIX warning, as it starts from neutral atoms. Every run is a single point at a structure that r²SCAN relaxed in our DFT code, in a cell that a learned potential had quenched. A defect's structure is a minimum from a search about one site. It needn't be the lowest there, nor its charge the stable one. The cell has one defect for about 100 O, and a uniform background cancels any charge. Its O are matched to the perfect film's by the least movement, which also names any vacant site, and a distance from the defect is from the nearest of that site and its H. r²SCAN and LAK are meta-GGAs, and HSE06 is a screened hybrid. A shift is a core electron's binding energy, as XPS sees it, less its element's mean in the perfect cell. An initial-state shift has no hole, and is that of the depth of r²SCAN's 1s level, for the metals too. A shift with the hole comes from the cost in total energy of taking an electron from one atom's O 1s, In 3d, Ga 2p or Zn 2p shell and out of the cell, while the valence electrons relax, without spin, and the atoms and the other core electrons are held. That cost less the 1s level's depth is set against its mean over eight O, or two atoms of that metal, drawn at random from the perfect cell, and the difference is added to the initial-state shift. A defect's cell is aligned with the perfect one on the levels of the half of the atoms that lie furthest from the defect. The atoms described are any hydroxyl's O, the nearest metal to any H on metal and, where electrons are trapped, the nearby metal or pair of metals whose spheres gain most s electrons in r²SCAN. Beside an H, those must also match the metals that hold the electrons in our DFT code. If that leaves no O or no metal, the most changed one is added, which is that within 4 Å whose 1s level the defect moves most, up or down. In, Ga and Zn count as bonded to O within 2.65, 2.35 and 2.5 Å, and to H within 2.45, 2.2 and 2.25, and H to O within 1.3.", "film's_making": "The film is modelled by 8 cubic, periodic and stoichiometric cells of 174 atoms, with no surface and no hydrogen of their own. A learned potential cooled each from a melt, at 10 K/ps from 1,900 to 700 K, at no pressure. r²SCAN relaxed the cells to zero pressure, though a cube keeps a shear stress of about 1 GPa, and aged them: it put a vacancy (neutral, and +2) or a proton at each O, or a hydride beside each metal atom, relaxed, undid that and relaxed again, and kept any form that was over 0.04 eV lower with no O–O or metal–metal bond. A wider search can still find lower ones. A sputtered or ALD film isn't made so, and its structure may differ.", "known_errors": "An initial-state shift can have the wrong sign beside a defect: in our first 450 or so defects, r²SCAN's hole added 0.4 to 1.0 eV at a hydroxyl, and took 0.3 to 1.0 eV from a metal with trapped electrons, 0.2 ± 0.1 from a hydride's metal and 0.1 ± 0.2 from an O beside a vacancy. Beside a charged defect that was alone, with no free carriers, the shifts would be roughly 0.2 eV higher for each positive charge and lower for each negative one, which can be 100% of them, and that isn't added. The few drawn atoms leave the zero of the shifts with a hole unsure by about 0.04 eV, or 8% of a shift of 0.5 eV. In five defects' cells, a cutoff of 600 eV or four k-points moved r²SCAN's shifts by at most 0.01 eV, or 2% of their mean size. Between gases, such shifts were within about 5% of those of PySCF with all electrons, though each metal had only two or three gases. No larger cell was tried, and no second code has repeated a film.", "lab_check": "Against hydroxyls' measured O 1s shifts in eight crystalline hydroxides and oxyhydroxides, r²SCAN's were 14% (0.16 eV) off on average, mostly too small, which passes our bar of 25%. LAK's and HSE06's were 12% off. In amorphous InGaZnO₄, ZnGa₂O₄ and ZnAl₂O₄, seven separations of O 1s from a metal's line, less the same in that metal's own oxide, were 92% (0.23 eV) off in r²SCAN, which misses that bar, though the sources themselves scatter by 0.1 to 0.3 eV. The shifts of metal–metal bonds in GaSe and InSe had the right sign and were 33% too small, but are too few for a test. No shift at a vacancy or a hydride was checked.", "series": "XPS shifts: added H atoms in amorphous In–Ga–Zn oxide (In:Ga:Zn = 3:2:1)", "cell": {"name": "cell 3, site 118", "atoms_with_no_defect": "In36 Ga24 Zn12 O102", "side_Å": 12.99, "film's_density_g/cm³": 6.15}, "charge": "+1", "hydrogen_is": "a hydroxyl", "atoms_within_4_Å_of_the_defect_or_described_below,_by_their_numbers_in_this_cell,_xyz_in_Å": "H 174: 0.00 0.00 0.00; O 169: 0.22 0.54 0.79; O 165: -0.10 -0.82 -1.55; Ga 59: -0.97 -0.09 2.17; In 8: 2.45 0.55 0.79; Ga 51: -0.01 0.67 -2.64; O 72: -1.18 -1.90 1.76; Ga 52: 1.67 -1.95 -1.65; O 118: -1.40 1.77 -2.06; O 173: 2.84 -0.47 -1.12; O 115: -2.77 0.03 1.37; Ga 39: -1.59 -1.94 -1.91; O 123: 0.87 -3.23 -0.54; O 156: 2.43 -1.59 1.78; In 3: -3.19 1.12 -0.44; O 159: -3.23 -0.95 -1.07; O 135: 1.66 1.47 -2.76; O 114: 0.43 -0.41 3.54; O 83: 2.55 2.56 -0.12; O 168: -2.37 2.96 0.34; O 102: 2.20 1.96 2.48; In 15: -3.18 -2.03 0.85; In 4: -0.52 -3.78 0.99; In 29: -1.04 3.69 -1.01; O 80: -1.66 1.14 3.44", "about_this_form": ["The film doesn't go back once this defect is undone, so its changes include a lasting rearrangement."], "atoms": [{"line": "O 1s of atom 169", "is": "a hydroxyl's O", "neighbours_(and_how_many_O_each_metal_has)": "Ga at 1.93 Å (5 O), In at 2.23 Å (6 O); H at 0.987 Å", "from_the_defect_Å": 0.99, "in_the_perfect_film": "Ga at 1.85 Å (5 O), In at 2.16 Å (6 O), In at 2.23 Å (6 O)", "moved_from_there_Å": 0.48, "initial-state_shift_in_r²SCAN_eV": 0.67, "of_which_the_change_from_the_perfect_film_eV": 0.94, "shift_with_the_hole_eV": {"r²SCAN": 1.31, "LAK": 1.47, "HSE06": 1.34}}, {"line": "Ga 2p of atom 59", "is": "the most changed metal within 4 Å", "neighbours": "O at 1.87, 1.90, 1.93, 1.97 and 1.98 Å; nearest metal In at 2.98 Å", "from_the_defect_Å": 2.38, "in_the_perfect_film": "O at 1.85, 1.88, 1.91, 1.97 and 2.04 Å; nearest metal In at 2.98 Å", "moved_from_there_Å": 0.11, "initial-state_shift_in_r²SCAN_eV": -0.13, "of_which_the_change_from_the_perfect_film_eV": 0.35, "shift_with_the_hole_eV": {"r²SCAN": -0.11, "LAK": -0.09, "HSE06": -0.11}}], "other_atoms_within_4_Å": {"columns": "the atom (and its neighbours), its distance from the defect in Å, its initial-state shift in r²SCAN, and the change in that from the perfect film, in eV", "rows": ["O 165 (Ga3) 1.75 0.69 0.26", "In 8 (6 O) 2.63 -0.02 -0.10", "Ga 51 (4 O) 2.73 0.14 0.05", "O 72 (In2GaZn) 2.84 -0.04 0.12", "Ga 52 (5 O) 3.05 0.09 0.09", "O 118 (In2Ga2) 3.06 0.77 0.07", "O 173 (In3Ga) 3.09 0.19 0.04", "O 115 (In3Ga) 3.09 0.07 0.14", "Ga 39 (5 O) 3.15 0.39 0.12", "O 123 (In2GaZn) 3.39 -0.21 0.09", "O 156 (In2GaZn) 3.41 -0.04 -0.03", "In 3 (6 O) 3.41 0.11 0.14", "O 159 (In3Ga) 3.53 0.36 0.13", "O 135 (InGa2) 3.54 0.54 -0.10", "O 114 (InGa2Zn) 3.59 0.05 0.08", "O 83 (In3Ga) 3.61 0.07 0.03", "O 168 (In2Ga) 3.81 -0.06 0.14", "O 102 (In4) 3.85 0.17 0.09", "In 15 (5 O, was 6 O) 3.87 0.30 0.08", "In 4 (6 O) 3.94 -0.38 0.14", "In 29 (5 O, was 6 O) 3.96 0.46 0.06", "O 80 (In2GaZn) 3.98 -0.22 0.17"]}, "initial-state_shifts_in_r²SCAN_of_the_cell's_101_O_other_than_a_hydroxyl's": {"mean_change_from_the_perfect_film_of_the_14_within_4_Å_eV": 0.09, "greatest_eV": {"here": 0.77, "at_the_same_sites_in_the_perfect_film": 0.74}, "number_over_+0.8_eV": {"here": 0, "at_the_same_sites_in_the_perfect_film": 0}}, "rough_addition_to_the_shifts_beside_the_defect_if_it_were_alone,_with_no_background_or_free_carriers,_as_a_point_charge_in_the_film's_calculated_static_permittivity_eV": 0.18, "mean_seconds_for_one_hole_on_16_vCPUs,_with_the_last_two_starting_from_r²SCAN's_orbitals": {"the start in PBEsol": 318, "r²SCAN": 510, "LAK": 714, "HSE06": 3508}, "run_times": ["r²SCAN ground state, with core levels and field gradients, in VASP, 2 runs (174 to 175 atoms): 641 to 928 s each on 16 vCPUs (AMD EPYC, Intel Xeon).", "single points with a core hole in r²SCAN, then LAK, then HSE06, in VASP, 2 runs (175 atoms): 5,019 to 5,083 s each on 16 vCPUs (AMD EPYC, Intel Xeon).", "LAK ground state, with core levels and field gradients, in VASP (175 atoms): 857 s on 16 vCPUs (AMD EPYC).", "HSE06 ground state, with core levels and field gradients, in VASP (175 atoms): 4,317 s on 16 vCPUs (AMD EPYC)."]}